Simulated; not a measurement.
{"formula": "BaRh2P2", "space_group": "I4/mmm", "property": "surface energy and work function", "of": {"face": "(1 0 3)", "termination": "Rh, with P at 0.58 Å beneath it as cut"}, "method": {"name": "r²SCAN on a slab", "program": "dft", "known_error": "In our r²SCAN tests, work functions were 0.2 eV too low on average and up to 0.7 (37 faces of 16 crystals), and five elements' mean surface energies within 21% of measurement; compounds' are untested."}, "notes": ["Those differ slightly, which adds to the error of any difference between the runs, and can by itself fail a check.", "The surface stress is rough: in our test on one face of a metal, it went from 0.8 to 1.9 N/m with the mesh and the thickness.", "The cut breaks 11.7 Ba–P (3.39 Å), 5.8 Rh–P (2.34 Å) and 5.8 Rh–Rh (2.79 Å) bonds per nm², for the two new faces together.", "The slab is bare and stoichiometric. A learned potential (PET-OMat) chose its cut and starting positions, from which r²SCAN relaxed it. A reconstruction may have been missed, and no other thickness was tried."], "structure": {"cell": {"a": 3.941, "c": 12.772}, "sites": [["Ba", "2a", 0, 0, 0], ["Rh", "4d", 0, 0.5, 0.25], ["P", "4e", 0, 0, 0.3495]], "relaxed_in": "r²SCAN", "starting_structure": "a calculated one from the Materials Project", "slab": {"atoms": 25, "thickness_A": 14.5, "surface_cell": {"a": 3.94, "b": 8.92, "gamma": 102.8}}}, "values": {"surface_energy_J_per_m2": 0.8, "work_function_eV": 3.64, "tensile_surface_stress_averaged_over_directions_N_per_m": -0.1, "outer_atoms_move_out_from_slab_middle_A": {"Rh": -0.27}}, "ground_state": {"method": "r²SCAN", "program": "dft", "energy_above_hull_meV_per_atom": 0, "magnetic_order": "none"}, "run_times": {"this_property": ["The learned potential PET-OMat, first guess at the structure, which DFT may not use (5 atoms): 7 s on 4 vCPUs (AMD EPYC).", "The learned potential PET-OMat, screening and relaxations of candidate slabs, 3 runs (at most 112 atoms): from 25 s (1 face) to 1.9 min (12 faces) on 16 vCPUs, summing to 2.9 min.", "r²SCAN relaxation in a fixed cell (20 atoms, 49 k-points, cell with vacuum, 5 steps): 19 s on 16 vCPUs (AMD EPYC).", "r²SCAN single point (20 atoms, 100 k-points, cell with vacuum): 95 s on 4 vCPUs (Intel Xeon Platinum 8488C).", "r²SCAN single point, 2 runs: 66 s (5 atoms, 2,254 k-points) and 67 s (10 atoms, 1,100 k-points) on 4 vCPUs (Intel Xeon).", "r²SCAN relaxation in a fixed cell, 3 runs (cell with vacuum): from 49 s (20 atoms, 60 k-points, 6 steps) to 2.1 min (40 atoms, 30 k-points, 5 steps) on 16 vCPUs (Intel Xeon), summing to 4.0 min.", "r²SCAN single point, 4 runs: from 22 s (20 atoms, 112 k-points, cell with vacuum) to 1.8 min (40 atoms, 56 k-points, cell with vacuum) on 16 vCPUs, summing to 4.2 min.", "r²SCAN single point (5 atoms, 2,016 k-points): 43 s on 4 vCPUs (AMD EPYC).", "Together these used 3.4 vCPU-hours.", "These runs were for 4 cuts of its faces together."]}}